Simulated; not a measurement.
{"formula": "MnAu7", "space_group": "Fm-3m", "property": "Mössbauer parameters", "of": {"nucleus": "197Au"}, "method": {"name": "r²SCAN", "program": "our DFT code", "known_error": "Those of linear gold(I) were 11 to 38% too small, and those of square-planar gold(III) up to 1.9 mm/s off, most of all where the measured one is near zero. These runs use our DFT code's usual PAW data, as the ground state did."}, "notes": ["The hyperfine field rests on the calculated magnetic order, leaves out its orbital and dipolar parts, which can be as large, and isn't given as a value. It has hardly been tested at this nucleus, and may be several times off.", "Spin–orbit coupling is left out, which can move the gradients at and beside Au. In our tests it moved some heavy elements' by next to nothing, and Bi's in Bi₂Se₃ by over half.", "The gradients are those of the magnetic state, whose order, uneven filling of the orbitals or slight distortion can give a site a gradient or an asymmetry that the structure's symmetry forbids.", "A range runs over a site's atoms, which the magnetic state makes differ.", "The line was fitted to shifts from −1.47 to +2.45 mm/s, so one outside that range may be further off.", "The remaining notes are on the crystal's structure and ground state.", "r²SCAN can give a metal moments that are too large, or that the real one lacks, and can choose the wrong order."], "caution": "The crystal's structure or ground state is in some doubt; see the notes after the results.", "structure": {"cell": {"a": 8.223}, "sites": [["Mn", "4a", 0, 0, 0], ["Au", "4b", 0.5, 0.5, 0.5], ["Au", "24d", 0, 0.25, 0.25]], "relaxed_in": "r²SCAN", "starting_structure": "a calculated one from the Alexandria database"}, "values": {"sites": {"Au1": {"isomer_shift_mm_per_s": null, "quadrupole_splitting_mm_per_s": -0.02, "Vzz_1e21_V_per_m2": -0.179, "asymmetry": 0, "Vzz_axis": "along ⟨100⟩", "contact_hyperfine_field_T": null}, "Au2": {"isomer_shift_mm_per_s": null, "quadrupole_splitting_mm_per_s": {"from": 0.86, "to": 0.93}, "Vzz_1e21_V_per_m2": {"from": 8.13, "to": 8.77}, "asymmetry": {"from": 0.06, "to": 0.11}, "Vzz_axis": "along ⟨110⟩ (towards a neighbouring Mn)", "contact_hyperfine_field_T": null}}}, "ground_state": {"method": "r²SCAN", "program": "our DFT code", "energy_above_hull_meV_per_atom": 43, "magnetic_order": "antiferromagnetic"}, "repeats": [{"of": "a Mössbauer calculation", "report": ["Where the record gives no value, any figure that this repeat has for it isn't a value either.", "Mössbauer parameters of ¹⁹⁷Au, by VASP in r²SCAN, for the crystal at rest. Every atom is held where it was in our DFT code's calculation of the quadrupole splitting.", "Au1: quadrupole splitting −0.02 mm/s, from Vzz = −0.186 along ⟨100⟩ and η = 0.", "Au2: quadrupole splitting +0.74 to +0.81 mm/s, from Vzz = +6.96 to +7.67 along ⟨110⟩ (towards a neighbouring Mn) and η = 0.01 to 0.06.", "The isomer shift isn't repeated, since VASP gives no density at a nucleus.", "Vzz is in 10²¹ V/m², and the splitting is for Q = +547 mb.", "Spin–orbit coupling is left out, which can move the gradients at and beside Au.", "The printed symmetry would allow no gradient at Au1, but the magnetic order, or a distortion too slight to be printed, breaks that symmetry.", "The number of sites follows from the structure, which the repeat holds, so it isn't checked.", "In our repeats of about 150 crystals, VASP's gradients of over 10²¹ V/m² at Os to Hg differed in size from those of our DFT code by a median 19%, and were the larger four times in five."]}], "notes_on_the_results": {"notes": ["The parameters are for atoms at rest. Velocities are for the γ ray of 77.3 keV. The splitting has the sign of eQVzz, for the ground level's tabulated quadrupole moment Q of +547 mb (Stone, IAEA, INDC(NDS)-0833, 2021). A site's number counts its element's sites in the structure's order.", "At Au1 the isomer shift comes out as −1.50 mm/s.", "At Au1 the calculation gives a contact hyperfine field of size 8.9 T.", "At Au2 the isomer shift comes out as +0.04 to +0.07 mm/s.", "At Au2 the calculation gives a contact hyperfine field of size 0.0 to 44.9 T.", "By Löwdin's projections in our DFT code, Au1's d orbitals hold 9.79 electrons, and dxy + dx²−y² − (dxz + dyz)/2 − dz² is 0.00, with z along the axis of Vzz; Au2's d orbitals hold 9.76 electrons, and dxy + dx²−y² − (dxz + dyz)/2 − dz² is +0.02, with z along the axis of Vzz. These counts move charge from anions to cations, so they compare only between sites with like neighbours, and to about 0.03 electron. A positive imbalance makes Vzz more positive, but uneven p orbitals, which aren't counted, often outweigh it.", "The isomer shift is against a source in Pt, from the density at the nucleus by a straight line that is fitted to the measured shifts of 12 sites. It misses those by nearly a fifth of their range, so the shift isn't given as a value.", "The structure's symmetry would allow no gradient at Au1, but the magnetic order, or a distortion too slight to be shown, breaks that symmetry.", "The remaining notes are on the crystal's structure and ground state.", "Another structure of this formula, one from Alexandria in space group I4/mmm, lies 34 meV per atom below the crystal."]}, "run_times": {"this_property": ["Our DFT code, r²SCAN single point with electric field gradients (16 atoms, 640 k-points, spin-polarised): 48 s on 16 vCPUs (Intel Xeon).", "Our DFT code, r²SCAN single point with electric field gradients on a coarser k-mesh as a check (16 atoms, 360 k-points, spin-polarised): 4.3 min on 4 vCPUs (Intel Xeon).", "Our DFT code, r²SCAN single point (16 atoms, 360 k-points, spin-polarised): 41 s on 16 vCPUs (AMD EPYC).", "Together these used 41 vCPU-minutes."]}}